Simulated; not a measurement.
{"formula": "Cs6AgI5", "space_group": "C2/m", "property": "orbital make-up of the electronic states", "method": {"name": "r²SCAN+rVV10, with Löwdin's projections of the states", "program": "our DFT code", "known_error": "In our tests on 61 crystals, our DFT code and VASP agreed within 0.05 eV on a centre and 1 point on a share nine times in ten, but another choice of orbitals often changes a share by 10 to 60% of itself, and typically moves a centre by 0.1 eV, or by 0.3 for an early metal's d and 0.7 for a metal's p."}, "notes": ["Our DFT code projects the states on free atoms' orbitals, made orthogonal by Löwdin's method, and our own script averages over energy, so counts and shares are approximate.", "A shell's centre is the mean energy of the middle 80% of its filled states, over all its element's atoms, and its marks are the means around their 10% and 90% points. Its count includes its share of the bonds, so a formally empty shell has one too.", "Energies are from the valence-band top, and states are counted down to −12 eV, or −17 for Cs 5p and I 5p. A shell may have gaps between its marks, so its centre is a mean and needn't be a level. Weight in a distant band can pull a mark far out, and the centre too.", "The shares of the highest filled and the lowest empty state are means over any states that are degenerate with them. Those within 0.3 eV can differ, since a flatter band nearby can outweigh that state.", "The empty d shell of Cs isn't projected on, so the other atoms' shares take in part of that weight.", "These states are calculated without spin–orbit coupling, which would split Cs 5p and I 5p.", "The remaining notes are on the crystal's structure and ground state.", "r²SCAN+rVV10 puts Cu's and Ag's filled d levels too high, so such a compound's gap is typically 1 to 2 eV too narrow, and can close."], "caution": "Some of these results are doubtful; see the notes after them.", "structure": {"cell": {"a": 9.366, "b": 16.222, "c": 9.366, "beta": 109.5}, "sites": [["Cs", "4i", 0.2464, 0, 0.751], ["Cs", "8j", 0.2471, 0.1648, 0.2474], ["Ag", "2a", 0, 0, 0], ["I", "2d", 0, 0.5, 0.5], ["I", "4g", 0, 0.3338, 0], ["I", "4h", 0, 0.1685, 0.5]], "relaxed_in": "r²SCAN+rVV10", "starting_structure": "a calculated one from the Alexandria database"}, "values": {"filled_shells": {"Cs 5p": {"electrons_per_atom": 6.0, "centre_eV": -8.51, "lower_mark_eV": -8.6, "upper_mark_eV": -8.4}, "Ag 4d": {"electrons_per_atom": 10.0, "centre_eV": -2.58, "lower_mark_eV": -2.6, "upper_mark_eV": -2.6}, "I 5p": {"electrons_per_atom": 5.8, "centre_eV": -2.01, "lower_mark_eV": -2.3, "upper_mark_eV": -1.8}}, "shares_within_0.3_eV_of_the_valence_band_top_percent": {"I 5p": 4, "the rest": 96}, "shares_within_0.3_eV_of_the_conduction_band_bottom_percent": {"I 5p": 3, "the rest": 97}, "shares_of_the_highest_filled_state_percent": {"I 5p": 5, "the rest": 95}, "shares_of_the_lowest_empty_state_percent": {"I 5p": 4, "the rest": 96}}, "ground_state": {"method": "r²SCAN+rVV10", "program": "our DFT code", "energy_above_hull_meV_per_atom": 77, "magnetic_order": "none"}, "notes_on_the_results": {"notes": ["The highest energy at which Cs 5p holds most of the states is −8.40 eV, and the next band begins 5.75 eV above that.", "The rest of the states lies in shells that aren't named, such as most elements' outer s, or in no orbital, as between the atoms. At the valence-band top and conduction-band bottom it is so large that the named shells are a poor description. Most metals' empty p shells aren't projected on, so their neighbours' counts and shares take in part of that weight."]}, "run_times": {"this_property": ["Our DFT code, r²SCAN+rVV10 single point with density of states (12 atoms, 48 k-points, 7×7×7 k-mesh for the density of states): 96 s on 16 vCPUs (Intel Xeon)."]}}